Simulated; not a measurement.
{"formula": "SrCa2Ga3", "space_group": "Cmmm", "property": "relaxed structure and formation energy", "method": {"name": "r²SCAN", "program": "dft", "known_error": "On alloys and other crystals with few anions or none in our tests, it missed measured formation enthalpies by 0.05 eV per atom and volumes by 1.5% on average. Its competing phases and elements may have used any of our builds. Put on one zero, their energies agreed within 0.13 meV per atom in nine of ten, but about one magnetic run in fifty ended in another state."}, "notes": ["A learned potential took the relaxation's first steps, and DFT finished it. No distortion of lower symmetry was looked for, except any that an order of spins or orbitals brings, so the crystal may be unstable against one.", "The hull is built from a list of measured and predicted phases of these elements, in the same method. Most of those were relaxed by a learned potential and then loosely by DFT, which in a few left the potential's cell as it was.", "The states at the Fermi level are averaged over about 0.1 eV.", "A label such as Ga1 counts that element's sites, in the structure's order.", "The formation energy is relative to fcc Sr (ferromagnetic in r²SCAN, unlike the real metal; the moments lower that metal by about 8 meV per Sr atom), fcc Ca and α-Ga.", "Our list of phases has no other structure of this formula, so none was compared."], "values": {"formation_energy_eV_per_atom": -0.433, "energy_above_hull_meV_per_atom": 91, "cohesive_energy_eV_per_atom": 2.85, "band_gap_eV": 0.0, "states_at_fermi_level_per_eV_per_atom": 0.47, "unenhanced_sommerfeld_coefficient_mJ_per_K2_per_mol_of_atoms": 1.11, "density_g_per_cm3": 4.02, "volume_Å3_per_atom": 25.92, "magnetic_order": "none", "dimensions_of_bonding": 3, "is_polar": false, "nearest_neighbours_Å": {"Ca–Ga": 3.14, "Sr–Ga": 3.23}, "neighbours": {"Sr": "8 Ga (4 at 3.23 and 4 at 3.33 Å), 4 Ca at 3.71 Å and 2 Sr at 3.74 Å", "Ca": "8 Ga (2 at 3.14, 2 at 3.22 and 4 at 3.23 Å), 2 Sr at 3.71 Å and 4 Ca (2 at 3.74 and 2 at 3.75 Å)", "Ga1": "4 Ca at 3.22 Å and 4 Sr at 3.23 Å", "Ga2": "6 Ca (2 at 3.14 and 4 at 3.23 Å) and 2 Sr at 3.33 Å"}, "shortest_distances_of_other_pairs_Å": {"Ga–Ga": 3.55}, "lowest_mixture_of_other_formulas": [{"formula": "Ca8Ga7", "space_group": "P2_13", "share_of_atoms": 0.625, "formation_energy_eV_per_atom": -0.519, "structure_is_by_analogy": true}, {"formula": "Sr8Ga7", "space_group": "P2_13", "share_of_atoms": 0.208, "formation_energy_eV_per_atom": -0.481, "structure_is_from": "the Materials Project"}, {"formula": "SrGa2", "space_group": "P6/mmm", "share_of_atoms": 0.167, "formation_energy_eV_per_atom": -0.602, "structure_is_from": "the Materials Project"}], "energy_above_that_mixture_meV_per_atom": 91}, "structure": {"cell": {"a": 5.259, "b": 15.811, "c": 3.741}, "sites": [["Sr", "2a", 0, 0, 0], ["Ca", "4i", 0, 0.3344, 0], ["Ga", "2c", 0.5, 0, 0.5], ["Ga", "4j", 0, 0.1746, 0.5]], "relaxed_in": "r²SCAN", "before_relaxation": {"source": "a calculated one from the Alexandria database", "space_group": "Cmmm", "cell": {"a": 5.293, "b": 15.956, "c": 3.747}, "sites": [["Sr", "2a", 0, 0, 0], ["Ca", "4i", 0, 0.3343, 0], ["Ga", "2c", 0.5, 0, 0.5], ["Ga", "4j", 0, 0.1743, 0.5]]}}, "notes_on_the_results": {"notes": ["No lower state came from starting with parallel or opposed spins."]}, "run_times": {"relaxation_and_ground_state": ["The learned potential PET-MAD, first guess at the structure, which DFT may not use (6 atoms): 12 s on 4 vCPUs (AMD EPYC).", "r²SCAN single point, 9 runs: from 6 s (6 atoms, 240 k-points, light settings) to 19 s (6 atoms, 560 k-points) on 4 vCPUs, summing to 1.8 min.", "r²SCAN single point, 2 runs (12 atoms, spin-polarised, light settings): 6 s (120 k-points) and 9 s (144 k-points) on 16 vCPUs (AMD EPYC).", "r²SCAN relaxation (6 atoms, 240 k-points, 5 steps): 15 s on 4 vCPUs (AMD EPYC).", "r²SCAN relaxation (6 atoms, 560 k-points, 4 steps): 10 s on 16 vCPUs (AMD EPYC).", "r²SCAN single point with band energies (6 atoms, 288 k-points, bands at 236 k-points): 9 s on 16 vCPUs (AMD EPYC).", "Together these used 18 vCPU-minutes."]}}